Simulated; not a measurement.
{"formula": "Fr2Cu2TiS4", "space_group": "P4_2/mcm", "property": "electric field gradients and quadrupole couplings", "method": {"name": "r²SCAN+rVV10", "program": "dft", "known_error": "In our tests on 74 crystals, 83 quadrupole couplings of various elements lay typically 10% from the measured ones, and within 25% four times in five, though small ones can be far off."}, "notes": ["The gradients are for atoms at rest. Vzz is the tensor's principal value of largest size. A coupling is the size of eQVzz/h, for the isotope's tabulated quadrupole moment Q (Stone, IAEA, INDC(NDS)-0833, 2021).", "We haven't compared a gradient at Fr with measurement, so the known error doesn't cover it.", "The values leave out spin–orbit coupling.", "The remaining notes are on the crystal's structure and ground state.", "Nearly all the compounds of Fr from which the hull is built are copies of like elements' compounds, so a missing competing phase is likelier than usual.", "r²SCAN+rVV10 puts Cu's and Ag's filled d levels too high, so such a compound's gap is typically 0.6 to 1.1 eV too narrow, and can close."], "structure": {"cell": {"a": 5.654, "c": 14.046}, "sites": [["Fr", "4i", 0.2594, 0.2594, 0], ["Cu", "4e", 0, 0.5, 0.25], ["Ti", "2b", 0, 0, 0.25], ["S", "8o", 0.2384, 0.2384, 0.3384]], "relaxed_in": "r²SCAN+rVV10", "starting_structure": "a guess, made by putting other elements into another crystal's structure, with its cell estimated from like compounds, by learned potentials and a fit to DFT's volumes"}, "values": {"sites": {"Fr": {"Vzz_1e21_V_per_m2": -18.5, "asymmetry": 0.34}, "Cu": {"Vzz_1e21_V_per_m2": 1.93, "asymmetry": 0.36, "Vzz_axis": "along c", "isotope": "63Cu", "quadrupole_coupling_size_MHz": 10.3, "highest_NQR_line_MHz": 5.25}, "Ti": {"Vzz_1e21_V_per_m2": 1.63, "asymmetry": 0.0, "isotope": "49Ti", "quadrupole_coupling_size_MHz": 9.71, "highest_NQR_line_MHz": 2.08}, "S": {"Vzz_1e21_V_per_m2": 5.07, "asymmetry": 0.5, "isotope": "33S", "quadrupole_coupling_size_MHz": 8.52, "highest_NQR_line_MHz": 4.43}}}, "ground_state": {"method": "r²SCAN+rVV10", "program": "dft", "energy_above_hull_meV_per_atom": 0, "magnetic_order": "none"}, "notes_on_the_results": {"notes": ["By Löwdin's projections, Cu's d orbitals hold 9.76 electrons, and dxy + dx²−y² − (dxz + dyz)/2 − dz² is −0.02, with z along the axis of Vzz. These counts move charge from anions to cations, so they compare only between sites with like neighbours, and to about 0.03 electron. A positive imbalance makes Vzz more positive, but uneven p orbitals, which aren't counted, often outweigh it."]}, "run_times": {"this_property": ["r²SCAN+rVV10 single point with electric field gradients (18 atoms, 100 k-points): 3.0 min on 4 vCPUs (Intel Xeon).", "r²SCAN+rVV10 single point (18 atoms, 100 k-points): 1.7 min on 4 vCPUs (Intel Xeon).", "Together these used 19 vCPU-minutes."]}}